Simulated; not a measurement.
{"material": "amorphous SiO₂/largely crystalline HfO₂ with an oxide layer of 75% Ge and 25% Sc", "family": "dipole layers between amorphous silica and largely crystalline hafnia", "design": {"dopant": "Ge", "codopant": "Sc", "share": 25}, "added_cations_1e14_per_cm2": {"Ge": 5.44, "Sc": 1.81}, "method": "Learned potentials made this structure. NEP89 quenched the two films, and PET-MAD relaxed them, and then, with every mass set to 25 u, melted the middle of the stack at 5000 K, held it at 3200 K for 4.5 ps, cooled it to 1400 K in 9 ps and then to 100 K, and relaxed it. r²SCAN at 500 eV (PAW, Γ point, dipole correction) then relaxed it for up to 12 steps, towards 0.12 eV/Å. Atoms tagged 0 stayed where the potentials put them, and those tagged 2 moved as one body. The undoped stacks' and crystalline oxides' values were calculated beforehand in the DFT code, with the same PAW files. A threshold shift is the vacuum step of a blank, which is the same stack with a layer of HfO₂, less this stack's.", "check_against_measurements": "This method missed its check: for six elements, differences between mean shifts were 0.32 V off, where 0.25 was allowed and predicting no change gives 0.44. That supports a large change's direction, and not its size. The other quantities are unchecked. No measured shift was compared for Ge. Measured with Sc alone, in other stacks: −0.05 V for a whole film of its oxide, with fixed charge taken out (Adachi et al., ECS Transactions 11(4), 157, 2007).", "limits": "There is no silicon channel, gate metal or fixed charge, and the layer was put at the interface by hand. The potentials have no explicit long-range electrostatics. PET-MAD's energies favour large dipoles more than r²SCAN's do, so it probably exaggerates differences between layers. The slab's free faces can set its gap. The melt's height is fixed by an assumed volume for each oxide, which the added thickness mostly repeats.", "note": "This is one small glass. Its step scatters from glass to glass by 0.6 to 1.2 V, depending on the layer, so only the mean of many is a prediction. A state's shares are as the DFT code divides it among the atoms, and another division would give other shares.", "zero_of_the_shifts": "The blank only adds HfO₂ to HfO₂, which should shift nothing, yet its vacuum step lies 0.26 ± 0.05 V from that of the stack with no layer, for an unknown cause. So the zero of these shifts is unsure by about that much, and those from the blank were mostly more negative than the measured ones. This layer's mean shift is negative from the blank and positive from the stack with no layer, so the calculation doesn't show which way it moves a threshold.", "threshold_shift_of_all_cells_V": {"mean": -0.176, "standard_error": 0.079, "cells": 125, "mean_from_the_stack_with_no_layer": 0.093}, "r2SCAN": {"vacuum_step_hafnia_less_silica_eV": -1.657, "slab_gap_eV": 4.189, "highest_filled_state_shares": {"Si": 0.02, "O": 0.94, "Hf": 0.03, "Ge": 0.0, "Sc": 0.0}, "lowest_empty_state_shares": {"Si": 0.0, "O": 0.4, "Hf": 0.59, "Ge": 0.01, "Sc": 0.0}, "threshold_shift_V": -0.485, "largest_force_left_eV_per_angstrom": 0.09, "dopants": {"Ge": {"effective_coordination_number": 4.11, "oxygen_bond_angstrom": 1.768, "share_of_its_oxygens_on_Si": 0.36, "share_of_its_oxygens_on_Hf": 0.45}, "Sc": {"effective_coordination_number": 3.07, "oxygen_bond_angstrom": 1.979, "share_of_its_oxygens_on_Si": 0.2, "share_of_its_oxygens_on_Hf": 0.6}}, "Si_O_Si_bridges": 42, "oxygens_on_one_Si": 12, "O_O_bonds": 0}, "structure_from_the_learned_potentials": {"cell_angstrom": [10.5, 10.5, 29.0], "elements": "Si Si O O O Si O Si Si O O Si O O Si O O O O O O Si O O Si Si Si Si O O O Si O O O O Si O Si O O O O O Si O O O Si O O Si O Si O O Si O O O Si O Si O O O O O Si O Si O Hf O Hf O O O O O O O O O Hf Hf Hf Hf O O O O O O O Hf Hf Hf O O O O O Hf Hf O O O O Hf O Hf O O O Hf O Hf Hf O Hf O O Hf O O O O Hf Hf Hf O Hf O O O O O Hf O Hf O O O O O O O Ge O O O Ge Ge Ge Ge O O Sc O O O Ge O O Sc O", "tags": "11010011101110000100101101000010011000100000001101111100010111110011101111111111112121212122211211222122222122221212212212121221212111212111122211111111111111111111111", "positions_angstrom": [[9.152, 6.37, 11.421], [5.742, 7.554, 9.449], [6.332, 1.3, 5.132], [4.138, 4.387, 13.022], [5.314, 8.679, 8.339], [4.929, 1.329, 5.986], [4.274, 2.037, 11.74], [7.513, 3.995, 10.451], [3.98, 8.878, 13.053], [9.841, 3.925, 6.859], [5.942, 3.844, 10.944], [8.865, 1.309, 11.575], [1.701, 5.756, 12.473], [1.359, 10.039, 5.379], [8.41, 9.022, 7.326], [3.289, 8.158, 5.559], [5.456, 6.79, 6.355], [7.88, 5.454, 11.021], [3.045, 9.826, 7.572], [9.927, 9.384, 6.897], [4.527, 6.61, 9.935], [8.284, 3.799, 7.321], [2.237, 1.313, 10.329], [10.263, 1.213, 10.792], [10.483, 0.13, 6.024], [9.283, 8.599, 15.24], [7.74, 1.018, 5.906], [6.879, 6.454, 7.05], [4.402, 2.863, 6.066], [0.426, 1.409, 6.894], [3.947, 7.327, 12.55], [3.821, 6.833, 6.338], [3.861, 0.31, 5.295], [5.965, 2.809, 13.59], [3.908, 1.198, 14.81], [8.003, 7.577, 6.721], [0.567, 2.962, 7.285], [3.082, 6.84, 7.816], [0.92, 2.239, 10.315], [7.867, 2.301, 6.893], [8.279, 9.181, 8.918], [9.19, 0.723, 5.153], [6.716, 6.516, 8.669], [3.444, 5.372, 5.712], [4.472, 10.071, 8.345], [1.948, 3.514, 6.711], [9.157, 9.468, 16.548], [4.464, 0.141, 9.827], [2.856, 9.693, 5.941], [9.447, 6.167, 12.956], [8.165, 2.703, 11.192], [3.477, 5.805, 8.997], [6.465, 8.358, 10.644], [10.185, 0.772, 14.288], [8.104, 3.951, 8.912], [0.556, 2.949, 8.903], [3.469, 4.04, 6.661], [2.906, 9.012, 14.252], [7.447, 10.14, 6.688], [7.834, 8.122, 14.635], [5.153, 3.287, 12.263], [3.469, 10.002, 12.003], [1.226, 5.072, 11.094], [10.4, 5.801, 10.553], [3.98, 4.497, 8.166], [5.157, 0.792, 7.519], [2.315, 5.295, 9.942], [8.018, 10.47, 11.226], [3.597, 0.775, 11.018], [7.414, 4.981, 6.625], [7.954, 9.022, 10.495], [8.972, 7.947, 11.115], [7.646, 6.664, 19.698], [4.155, 2.259, 18.2], [7.648, 1.437, 19.752], [7.918, 4.517, 14.824], [9.353, 5.417, 19.334], [5.782, 7.758, 20.077], [0.501, 0.06, 18.245], [1.278, 0.971, 14.104], [6.467, 5.489, 18.689], [9.358, 7.9, 20.221], [2.372, 9.601, 23.86], [4.143, 9.813, 18.597], [2.37, 2.917, 22.334], [2.566, 3.645, 18.373], [5.869, 8.166, 22.34], [9.351, 9.371, 18.486], [4.12, 6.762, 21.854], [5.935, 2.724, 20.117], [9.371, 9.597, 23.864], [7.619, 9.284, 22.047], [2.369, 1.541, 23.806], [7.846, 3.028, 18.294], [6.084, 2.792, 16.309], [4.122, 0.252, 23.431], [2.16, 9.338, 18.299], [9.608, 5.49, 14.748], [2.37, 6.791, 23.809], [0.62, 9.284, 22.044], [0.623, 6.764, 21.853], [7.636, 0.168, 18.193], [0.62, 4.034, 22.041], [5.87, 2.918, 22.334], [7.621, 0.25, 23.432], [2.368, 4.349, 23.86], [7.618, 6.764, 21.853], [0.54, 8.021, 18.256], [4.119, 1.513, 21.85], [7.62, 5.501, 23.433], [0.622, 1.512, 21.848], [9.37, 2.917, 22.334], [9.322, 0.232, 20.092], [5.871, 4.346, 23.863], [5.977, 0.175, 20.028], [4.12, 5.501, 23.435], [7.621, 1.513, 21.849], [6.107, 9.367, 18.355], [0.621, 5.5, 23.432], [9.37, 6.788, 23.807], [0.579, 1.322, 19.788], [4.12, 4.035, 22.046], [2.426, 7.73, 20.115], [9.37, 8.167, 22.338], [0.491, 2.82, 18.343], [4.123, 9.287, 22.043], [9.37, 1.537, 23.802], [5.496, 6.814, 15.327], [2.371, 8.167, 22.337], [4.13, 1.028, 19.797], [0.621, 0.252, 23.43], [7.673, 8.023, 18.291], [4.102, 6.612, 19.621], [4.134, 4.687, 19.336], [5.87, 9.595, 23.868], [2.358, 2.646, 20.164], [9.371, 4.347, 23.861], [1.68, 5.361, 18.823], [5.778, 3.676, 18.228], [2.274, 0.112, 19.964], [0.572, 6.69, 19.695], [5.871, 1.535, 23.801], [7.621, 4.035, 22.044], [5.867, 6.786, 23.809], [0.441, 4.056, 14.48], [9.113, 1.431, 13.203], [1.043, 3.481, 11.348], [9.788, 1.758, 15.585], [0.454, 3.139, 15.964], [10.125, 7.258, 15.475], [2.277, 10.074, 16.53], [9.856, 4.324, 16.818], [2.601, 0.098, 14.943], [9.448, 3.798, 18.557], [3.227, 5.909, 13.255], [6.176, 8.432, 15.024], [3.786, 7.226, 17.678], [5.842, 9.407, 16.393], [4.38, 2.968, 15.275], [9.394, 2.79, 20.221], [2.152, 3.023, 16.389], [4.286, 4.585, 16.78], [4.114, 6.264, 16.233], [9.918, 9.688, 14.187], [5.494, 9.152, 13.571], [7.514, 2.726, 14.92], [2.894, 6.019, 14.974]]}, "structure_after_r2SCAN": {"cell_angstrom": [10.5, 10.5, 29.0], "elements": "Si Si O O O Si O Si Si O O Si O O Si O O O O O O Si O O Si Si Si Si O O O Si O O O O Si O Si O O O O O Si O O O Si O O Si O Si O O Si O O O Si O Si O O O O O Si O Si O Hf O Hf O O O O O O O O O Hf Hf Hf Hf O O O O O O O Hf Hf Hf O O O O O Hf Hf O O O O Hf O Hf O O O Hf O Hf Hf O Hf O O Hf O O O O Hf Hf Hf O Hf O O O O O Hf O Hf O O O O O O O Ge O O O Ge Ge Ge Ge O O Sc O O O Ge O O Sc O", "tags": "11010011101110000100101101000010011000100000001101111100010111110011101111111111112121212122211211222122222122221212212212121221212111212111122211111111111111111111111", "positions_angstrom": [[9.176, 6.381, 11.434], [5.746, 7.556, 9.449], [6.332, 1.3, 5.132], [4.172, 4.414, 13.054], [5.314, 8.679, 8.339], [4.929, 1.329, 5.986], [4.299, 2.066, 11.726], [7.524, 4.001, 10.451], [3.984, 8.912, 13.087], [9.841, 3.925, 6.859], [5.956, 3.875, 10.957], [8.87, 1.311, 11.565], [1.736, 5.758, 12.485], [1.359, 10.039, 5.379], [8.41, 9.022, 7.326], [3.289, 8.158, 5.559], [5.456, 6.79, 6.355], [7.918, 5.448, 11.03], [3.045, 9.826, 7.572], [9.927, 9.384, 6.897], [4.529, 6.616, 9.937], [8.284, 3.799, 7.321], [2.249, 1.328, 10.342], [10.264, 1.224, 10.778], [10.483, 0.13, 6.024], [9.278, 8.631, 15.276], [7.74, 1.018, 5.906], [6.879, 6.454, 7.05], [4.402, 2.863, 6.066], [0.426, 1.409, 6.894], [3.961, 7.363, 12.58], [3.821, 6.833, 6.338], [3.861, 0.31, 5.295], [5.989, 2.822, 13.592], [3.896, 1.24, 14.803], [8.003, 7.577, 6.721], [0.567, 2.962, 7.285], [3.082, 6.84, 7.816], [0.928, 2.249, 10.316], [7.867, 2.301, 6.893], [8.279, 9.181, 8.918], [9.19, 0.723, 5.153], [6.716, 6.516, 8.669], [3.444, 5.372, 5.712], [4.472, 10.071, 8.345], [1.948, 3.514, 6.711], [9.137, 9.51, 16.579], [4.456, 0.138, 9.83], [2.856, 9.693, 5.941], [9.459, 6.203, 12.976], [8.161, 2.702, 11.193], [3.483, 5.807, 8.998], [6.472, 8.356, 10.647], [10.188, 0.796, 14.297], [8.104, 3.951, 8.912], [0.556, 2.949, 8.903], [3.469, 4.04, 6.661], [2.9, 9.041, 14.279], [7.447, 10.14, 6.688], [7.833, 8.143, 14.67], [5.17, 3.31, 12.276], [3.496, 10.044, 12.039], [1.251, 5.076, 11.11], [10.429, 5.814, 10.581], [3.98, 4.497, 8.166], [5.157, 0.792, 7.519], [2.334, 5.287, 9.949], [8.022, 10.473, 11.22], [3.612, 0.795, 11.026], [7.414, 4.981, 6.625], [7.96, 9.02, 10.494], [8.986, 7.953, 11.11], [7.645, 6.672, 19.719], [4.148, 2.291, 18.217], [7.638, 1.441, 19.782], [7.92, 4.548, 14.839], [9.36, 5.435, 19.352], [5.771, 7.758, 20.102], [0.492, 0.091, 18.273], [1.28, 0.994, 14.124], [6.484, 5.498, 18.703], [9.351, 7.912, 20.251], [2.361, 9.597, 23.889], [4.134, 9.845, 18.627], [2.359, 2.913, 22.364], [2.562, 3.67, 18.405], [5.859, 8.162, 22.369], [9.347, 9.391, 18.517], [4.109, 6.758, 21.883], [5.923, 2.728, 20.14], [9.361, 9.593, 23.894], [7.609, 9.28, 22.076], [2.359, 1.537, 23.836], [7.852, 3.032, 18.315], [6.086, 2.821, 16.318], [4.111, 0.247, 23.461], [2.158, 9.375, 18.324], [9.593, 5.535, 14.772], [2.36, 6.787, 23.839], [0.61, 9.28, 22.073], [0.612, 6.759, 21.882], [7.62, 0.169, 18.236], [0.609, 4.03, 22.071], [5.86, 2.914, 22.364], [7.611, 0.246, 23.462], [2.357, 4.345, 23.89], [7.608, 6.76, 21.883], [0.543, 8.047, 18.287], [4.108, 1.509, 21.88], [7.61, 5.497, 23.462], [0.612, 1.508, 21.878], [9.36, 2.912, 22.363], [9.316, 0.248, 20.124], [5.861, 4.341, 23.893], [5.969, 0.18, 20.07], [4.109, 5.497, 23.464], [7.611, 1.508, 21.879], [6.094, 9.364, 18.403], [0.61, 5.496, 23.461], [9.36, 6.784, 23.836], [0.574, 1.343, 19.815], [4.11, 4.031, 22.075], [2.417, 7.761, 20.153], [9.36, 8.162, 22.368], [0.498, 2.861, 18.397], [4.113, 9.283, 22.072], [9.36, 1.532, 23.832], [5.517, 6.808, 15.361], [2.361, 8.163, 22.366], [4.13, 1.058, 19.819], [0.611, 0.247, 23.46], [7.672, 8.028, 18.318], [4.082, 6.618, 19.656], [4.15, 4.703, 19.359], [5.859, 9.591, 23.898], [2.362, 2.665, 20.196], [9.36, 4.343, 23.891], [1.711, 5.402, 18.872], [5.786, 3.694, 18.239], [2.268, 0.141, 19.992], [0.574, 6.719, 19.722], [5.861, 1.531, 23.831], [7.61, 4.031, 22.074], [5.857, 6.782, 23.838], [0.43, 4.107, 14.477], [9.137, 1.438, 13.188], [1.054, 3.485, 11.355], [9.783, 1.801, 15.577], [0.45, 3.183, 15.951], [10.126, 7.295, 15.523], [2.282, 10.132, 16.561], [9.854, 4.339, 16.841], [2.603, 0.13, 14.963], [9.448, 3.813, 18.575], [3.253, 5.932, 13.27], [6.173, 8.429, 15.06], [3.796, 7.243, 17.71], [5.828, 9.38, 16.442], [4.392, 2.998, 15.283], [9.38, 2.812, 20.253], [2.134, 3.068, 16.413], [4.294, 4.609, 16.798], [4.116, 6.284, 16.254], [9.911, 9.715, 14.223], [5.489, 9.185, 13.632], [7.522, 2.755, 14.938], [2.908, 6.053, 14.987]]}, "run_times": ["melt and quench of 2 cells with the learned potential PET-MAD, 64 runs (167 atoms): 2,068 to 11,118 s each on 4 vCPUs (AMD EPYC, Intel Xeon).", "r²SCAN relaxation, 128 runs (167 atoms): 99 to 1,210 s each on 16 vCPUs (AMD EPYC, Intel Xeon).", "HSE06 single point, 4 runs (167 atoms): 429 to 736 s each on 16 vCPUs (AMD EPYC)."]}